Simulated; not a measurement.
{"formula": "Ca2MgZn3Sn4", "space_group": "P-4m2", "property": "optical response and colour of a metal", "method": {"name": "r²SCAN", "program": "dft", "known_error": "In our tests on 21 metals, its reflectance near 633 nm missed the measured one by 4 percentage points in the median, but by 19 to 28 in copper, TiN and AuAl₂, and in an earlier test by 38 in VN."}, "notes": ["The spectrum is that of independent particles, without local fields or spin–orbit coupling. The free electrons' damping isn't calculated, but taken as 0.1 eV. The transitions between bands are smeared by 0.1 eV, and their lifetimes, which would smooth peaks and dips, are left out.", "A reflectance is a flat surface's at normal incidence, and the colour is that of its mirror reflection in daylight. They and ε are means over polarisations. The film is free-standing and has that mean ε, and the sunlight is AM1.5G. The sphere is far smaller than the wavelength, and a value for a range is a mean over photon energy.", "The lowest plasmon is taken as the first energy at which ε₁ rises through zero with an ε₂ under 2, or under 5 if that zero is sharp. The strongest peak of energy loss can lie far higher. Over 8 eV ε₁ often grazes zero, so the plasmon can be many eV wide, and another zero could have counted. Its energy hasn't been tested against measurement.", "The remaining notes are on the crystal's structure and ground state.", "r²SCAN puts grey tin, the reference for Sn, about 0.1 eV per atom too far below white tin, the metal (against the real difference in Mehl et al., arXiv:2010.07168). So a metal's formation energy can be about 0.1 eV too high for each Sn atom, as our fit to measured intermetallics also finds, with a wide scatter. That changes its energy above the hull only where elemental Sn is a competing phase."], "values": {"unscreened_plasma_energy_of_free_electrons_eV": 4.37, "least_unscreened_plasma_energy_over_polarisations_eV": 1.36, "polarisation_of_plasmon_and_onset": "across c", "lowest_plasmon_eV": 12.45, "interband_onset_eV": null, "reflectance_percent": {"450 nm": 60, "550 nm": 57, "633 nm": 51, "650 nm": 51}, "permittivity_at_633_nm": {"ε1": 11, "ε2": 25}, "interband_ε2": {"0.5 eV": 22, "0.75 eV": 14, "1 eV": 12, "1.25 eV": 10, "1.5 eV": 17, "2 eV": 24, "3 eV": 22, "5 eV": 5.2}, "colour_CIELAB": {"L*": 79, "a*": -3, "b*": -4, "C*": 5}, "sunlight_absorbed_by_an_opaque_piece_percent": 43, "daylight_through_a_10_nm_film_percent": 15, "width_of_hyperbolic_range_eV": 0.7, "absorption_of_a_small_sphere_in_water_um2_per_um3": {"400 to 700 nm": 9.6, "700 to 1350 nm": 6.0}, "mean_interband_ε2_from_800_to_2500_nm": 14}, "structure": {"cell": {"a": 4.563, "c": 11.571}, "sites": [["Ca", "2g", 0, 0.5, 0.2551], ["Mg", "1a", 0, 0, 0], ["Zn", "1b", 0.5, 0.5, 0], ["Zn", "2g", 0, 0.5, 0.6357], ["Sn", "1c", 0.5, 0.5, 0.5], ["Sn", "1d", 0, 0, 0.5], ["Sn", "2g", 0, 0.5, 0.8571]], "relaxed_in": "r²SCAN", "starting_structure": "a calculated one from the Alexandria database"}, "ground_state": {"method": "r²SCAN", "program": "dft", "energy_above_hull_meV_per_atom": 54, "magnetic_order": "none"}, "notes_on_the_results": {"notes": ["The free electrons' plasma energy is 4.37 eV (5.3 across c and 1.4 along c). The plasmon is given for light polarised across c, where the crystal conducts best. That polarisation's ε₁ first rises through zero at 1.29 eV, but with an ε₂ of 11 that is too damped to count as a plasmon. The lowest zero that is sharp, or has little loss, is the plasmon at 12.45 eV.", "Up to 8 eV, the mean ε₂ of the transitions between bands has a local peak of 29 at 2.4 eV. For light polarised across c, the ε₂ of the transitions between bands is already over 1 at 0.3 eV, the lowest energy that is looked at, so no onset is given. A clear window, in which it stays under 1 just above the plasmon, is looked for only where the plasmon lies under 5 eV.", "At 633 nm, by axis, ε is 8.1 + 18i across c and 18 + 39i along c. Depending on the polarisation, it reflects 47% across c and 60% along c, a contrast of 13 points.", "Between 0.5 and 5 eV, a small sphere of it in water absorbs with its most prominent peak at 1.24 eV, where its cross-section for each volume is 8.5 μm² per μm³ and ε is −2.6 + 11i for the polarisation that absorbs most. By 5 eV that cross-section has risen further, to 85. The sphere's plasmon needs ε₁ near −3.5 and a small ε₂.", "From 0.34 eV to 1.04 eV the crystal is hyperbolic: ε₁ is negative for one polarisation and positive for another, and in both larger in size than ε₂. The loss matters least at 0.60 eV, where ε is −72 + 33i across c and 26 + 12i along c. Its lower end is set by the positive ε₁, and just beyond it ε is 15 + 15i along c. Its upper end is set by the negative ε₁, and just beyond it ε is −13 + 13i across c."]}, "run_times": {"this_property": ["r²SCAN single point with independent-particle optics (10 atoms, 256 k-points, 128-point k-mesh for the optics, 141 bands, k·p interpolation between the k-points): 2.1 min on 4 vCPUs (AMD EPYC)."]}}